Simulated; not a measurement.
{"formula": "CaMg6Ga6", "space_group": "Immm", "property": "plasma frequency and Fermi velocity", "method": {"name": "r²SCAN", "program": "The DFT code and BoltzTraP2 26.3.1", "known_error": "In our tests on 28 metals, its plasma frequencies missed the measured ones by 13% in the median and were mostly too high, most of all in the magnets Fe and FeSn, at 1.7 and 2.6 times the measured."}, "notes": ["BoltzTraP2 interpolated the bands from 2702 irreducible k-points. The sums over the Fermi surface are at 300 K, without spin–orbit coupling. The plasma frequency is Drude's, unscreened. All electrons are taken to have one mean free path λ, which isn't calculated. Correlations that make electrons heavier are left out."], "values": {"plasma_frequency_eV": 6.36, "rms_fermi_velocity_1e5_m_per_s": 10.1, "resistivity_times_mean_free_path_1e-16_ohm_m2": 13.4, "lowest_plasma_frequency_eV": 4.47, "highest_plasma_frequency_eV": 7.26, "resistivity_times_mean_free_path_along_best_axis_1e-16_ohm_m2": 11.4, "resistivity_times_mean_free_path_along_worst_axis_1e-16_ohm_m2": 20.8}, "structure": {"cell": {"a": 5.497, "b": 9.583, "c": 9.819}, "sites": [["Ca", "2a", 0, 0, 0], ["Mg", "4g", 0, 0.3485, 0], ["Mg", "4i", 0, 0, 0.3515], ["Mg", "4j", 0.5, 0, 0.2002], ["Ga", "4h", 0, 0.2774, 0.5], ["Ga", "8k", 0.25, 0.25, 0.25]], "relaxed_in": "r²SCAN", "starting_structure": "a calculated one from the Alexandria database"}, "ground_state": {"method": "r²SCAN", "program": "dft", "energy_above_hull_meV_per_atom": 83, "magnetic_order": "none"}, "notes_on_the_results": {"notes": ["The plasma frequency is 7.26 eV along c, 6.97 along a and 4.47 along b, with a root mean square of 6.36. On their own k-mesh, these sums have 0.30 states per eV and atom at the Fermi level.", "The resistivity times λ is 11.4 × 10⁻¹⁶ Ω m² along c, 11.5 along a and 20.8 along b, with a harmonic mean of 13.4."]}, "run_times": {"this_property": ["r²SCAN single point with band energies, 10 runs (13 atoms, 160 k-points): from 11 s (bands at 59 k-points) to 47 s (bands at 1,351 k-points) on 16 vCPUs (AMD EPYC), summing to 4.3 min.", "BoltzTraP2, band interpolation and Boltzmann transport, 5 runs (13 atoms): from 7 s (6 bands, 59 irreducible k-points) to 49 s (7 bands, 2,702 irreducible k-points) on 4 vCPUs (AMD EPYC), summing to 90 s.", "Together these used 75 vCPU-minutes."]}}